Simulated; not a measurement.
{"formula": "PdRuCl6", "space_group": "C2/m", "property": "magnetic ordering temperature, exchange couplings and magnons", "method": {"name": "r²SCAN+rVV10 fit to collinear orders' energies, with a classical Monte Carlo", "program": "The DFT code and UppASD 6.0.2", "known_error": "On insulators in our tests, it came within a quarter of the measured ordering temperature for 8 of 17, and was mostly too high."}, "notes": ["These values belong to the calculated collinear order, which may well not be the real one, and another order would have others.", "The couplings are from the energies of collinear orders, with the relaxed crystal held. 16 runs were made, in cells of up to 32 atoms. The k-meshes have 27 to 60 points.", "The model leaves out anisotropy, which can hold a collinear order against a small gain.", "The Curie–Weiss temperature is much rougher than an ordering temperature, and can have the wrong sign where couplings compete.", "A coupling's neighbours are the number of such pairs that an atom of its first site has, on average.", "With the same couplings, quantum spins S would have mean-field and Curie–Weiss temperatures (S + 1)/S times as large as these classical ones.", "The remaining notes are on the crystal's structure and ground state.", "Without a U, the gap in r²SCAN+rVV10 of a compound with moments on an open d shell can be several times too narrow.", "r²SCAN+rVV10 can choose the wrong magnetic order, or give one to a crystal that really has none."], "caution": "Some of these results are doubtful; see the notes after them.", "structure": {"cell": {"a": 6.339, "b": 10.178, "c": 6.875, "beta": 122.52}, "sites": [["Pd", "2a", 0, 0, 0], ["Ru", "2c", 0, 0, 0.5], ["Cl", "4i", 0.423, 0, 0.7126], ["Cl", "8j", 0.0032, 0.157, 0.2452]], "relaxed_in": "r²SCAN+rVV10", "starting_structure": "a calculated one from the Alexandria database"}, "values": {"neel_temperature_K": null, "mean_field_temperature_K": null, "curie_weiss_temperature_K": -40, "model_keeps_the_order": false, "magnon_bandwidth_meV": null, "mean_spins_with_what_they_induce_μB": {"Ru": 2.0}, "chief_couplings": [{"pair": "Ru–Ru", "distance_Å": 6.0, "neighbours": 4, "spins": "half opposed", "J_meV": 0.69}, {"pair": "Ru–Ru", "distance_Å": 6.34, "neighbours": 2, "spins": "opposed", "J_meV": -2.77}, {"pair": "Ru–Ru", "distance_Å": 6.37, "neighbours": 2, "spins": "opposed", "J_meV": -2.72}, {"pair": "Ru–Ru", "distance_Å": 6.88, "neighbours": 2, "spins": "parallel", "J_meV": -1.15}, {"pair": "Ru–Ru", "distance_Å": 7.73, "neighbours": 4, "spins": "half opposed", "J_meV": 0.06}]}, "ground_state": {"method": "r²SCAN+rVV10", "program": "dft", "energy_above_hull_meV_per_atom": 18, "magnetic_order": "antiferromagnetic"}, "notes_on_the_results": {"notes": ["They are fitted to E = −Σ J e·e over pairs of unit vectors, so a positive J favours parallel spins. There are 5 couplings, out to 7.7 Å, which take in those of longer bonds. The fit misses the energies by 0.03 meV per spin, where those energies span 12 meV per spin.", "All of one atom's couplings add up to: Ru +8.67 meV. In such a sum each counts as positive where it favours this order. In the model, parallel spins lie 9.5 meV per spin above this order, with the structure held.", "Cooled in UppASD, the model ends in a spiral or canted state, 0.17 meV per spin below this order. That gain is 3.8% of the cooled state's energy. In that state the Ru–Ru pairs at 6.00 Å that are opposed in this order have a mean cosine of +0.28, and the Ru–Ru pairs at 6.00 Å that are parallel in this order have a mean cosine of +0.22.", "In a classical Monte Carlo (UppASD) the cooled state orders at 15 K, against 34 K in mean field. Since that state isn't the collinear order that was calculated, neither of its temperatures is given as a value.", "The remaining notes are on the crystal's structure and ground state.", "The ground state leaves out spin–orbit coupling, which is strong on Ru, and can change or remove the moments, and with them the order and any gap."]}, "run_times": {"this_property": ["r²SCAN+rVV10 single point, 16 runs (spin-polarised): from 9 s (16 atoms, 54 k-points) to 35 s (32 atoms, 30 k-points) on 16 vCPUs (Intel Xeon), summing to 4.4 min.", "UppASD, classical Heisenberg Monte Carlo temperature scan with the model's ground state (2 spins and 14 couplings per cell, supercells of some thousands of spins): 77 s on 16 vCPUs (AMD EPYC).", "Together these used 91 vCPU-minutes."]}}